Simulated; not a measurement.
{"formula": "ZrSe2", "space_group": "P-3m1", "property": "the optical frequencies, with the atoms that move in each", "method": {"name": "lattice dynamics at Γ, starting from the crystal as relaxed in r²SCAN+D4", "program": "our DFT code", "run_in": "r²SCAN+D4", "as_run": ["Our DFT code calculated the vibrations at Γ from displacements in r²SCAN+D4, for the relaxed crystal."], "in_general": "The harmonic frequencies at the zone centre of the primitive cell are calculated in the ground state's own method and magnetic order, for a metal or an insulator. They leave out the longitudinal shift, anharmonicity and the rest of the zone, so they can't show that a crystal is stable. Against 15 or more crystals' measurements, r²SCAN's and HSE06's highest frequency was typically 2 or 3% off, more if soft. Our DFT code gives the force constants, or VASP the forces on displaced atoms, from which our own scripts take them. The scripts impose the crystal's symmetry and the acoustic sum rule, and find the modes."}, "notes": ["Our DFT code calculated the vibrations at Γ from displacements in r²SCAN+D4, for the relaxed crystal."], "structure": {"cell": {"a": 3.796, "c": 6.265}, "sites": [["Zr", "1a", 0, 0, 0], ["Se", "2d", "1/3", "2/3", 0.2498]], "relaxed_in": "r²SCAN+D4", "starting_structure": "a calculated one from the Materials Project"}, "values": {"lowest_optical_vibration_at_Γ_in_cm⁻¹": 112, "highest_vibration_at_Γ_without_the_longitudinal_shift_in_cm⁻¹": 251}, "notes_on_the_results": {"notes": ["Optical vibrations at Γ in cm⁻¹, each with the element that has the largest share of its kinetic energy: 112 (×2, 63% Zr), 148 (×2, 100% Se), 194 (100% Se), 251 (63% Zr). In a polar crystal these are the transverse frequencies.", "Each element's frequency in cm⁻¹, if one of its atoms moved in every primitive cell, all in step, with the other atoms held, as a root mean square over sites and directions: Zr 136 and Se 138. That leaves out the forces between an atom and its own copies, the nearest 3.8 Å away, so an atom that moved alone could be far faster. The root mean square of all the frequencies at Γ, with the three acoustic ones as zero, is 137 cm⁻¹."]}, "run_times": {"this_calculation": ["Our DFT code, r²SCAN+D4 finite-difference Γ-point phonons with their ground state (3 atoms, 320 k-points): 12 s on 4 vCPUs (AMD EPYC)."]}}